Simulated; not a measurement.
{"title": "A matched pair for the selective deposition of Si: Si₂H₆, with no inhibitor, on Cl-terminated SiGe and on SiO₂", "precursor": "Si₂H₆ [disilane]", "series": ["Selective deposition: Si₂H₆ [disilane], with no inhibitor, on two surfaces. The first is each member in turn, and the second is amorphous SiO₂ with 4.1 OH per nm²", "Selective deposition: each precursor, with no inhibitor, on two surfaces. The first is Si₀.₅Ge₀.₅(100)-(2×1), with one Cl on each dimer atom, and the second is amorphous SiO₂ with 4.1 OH per nm²"], "method": "Plane-wave PAW DFT, on periodic slabs. Learned potentials quenched any glass and proposed the poses and paths, and r²SCAN+rVV10 refined the lowest, so it gives the structures, bond lengths and charges. The other functionals' energies are single points on those structures, with hybrids only where the slab has a gap. A lower pose or path may exist, and only a few sorts of first reaction were searched.", "known_errors": "Such calculations failed our test of whether they predict a measured selectivity. A kinetic rule, which we fixed beforehand, turned their energies into a call of growth on one surface, on the other, or with no selectivity. It was right for 22 of 50 published cases (44%), where always saying “no selectivity” is right for 25. Of the 25 selective cases it got 6 and had 3 backwards, and it called 9 of the other 25 selective. Where all the functionals agreed it was right for 19 of 38. On 24 further cases it got 11, as does that same guess. This tests the slabs, the energies and that rule together, and says nothing of any one energy's accuracy. The simpler comparisons of rates that are given here weren't tested themselves, and neither they nor the methods' agreement should be read as a forecast of whether or where a film grows. Each surface is one small, ideal patch, which is taken to stay as it is. A rate is that of the most reactive site that was found, however scarce, so a face with few such sites can seem as reactive as one with many. Steps, grain boundaries, dirt, later reactions, the precursor's decomposition in the gas and the growth of nuclei are left out, so a ratio of first steps' rates isn't a film's selectivity. This method's transition states missed our check against measurements: r²SCAN+rVV10 put 18 of 19, mostly of small molecules on silicon and metals, lower against the gas than experiments do, and was off by 0.38 eV on average (76% of their mean size, or 3.7 decades in a rate at 250 °C), and rev-vdW-DF2 by 0.30 eV (59%). A second check judged r²SCAN+rVV10's mean errors by pass marks that we fixed beforehand. Its measurements are mostly of small molecules, and its desorptions mostly of weakly bound ones, near 200 K. The 55 free-energy barriers to desorption from metals were 22% off, mostly too high, which passes, but is no better than guessing one value for all (rev-vdW-DF2 was 30% off, mostly too low, and misses). Without Au and Ag r²SCAN+rVV10's error is 32%, which would miss. The 31 on bare oxides and graphite were 18% off, which passes (rev-vdW-DF2 was 29% off, and misses). The 20 prefactors of desorption were 1.5 decades off, mostly too high, which only just passes, but is no better than guessing one value for all. The 16 free-energy barriers to a first reaction on metals were 26% off, mostly too low, which misses (rev-vdW-DF2 was 26% off, mostly too low, and misses). The 14 free-energy barriers to a layer's decomposition on metals were 51% off, mostly too high, which misses, and is no better than guessing one value for all (rev-vdW-DF2 was 50% off, and misses). The worst was four times too high, in a perfect layer that left its fragments no free site, and 3 more layers gave no value. The 10 chances that a precursor reacts at a collision were 4.2 decades off, too high in 8, which misses, and is no better than guessing one value for all (rev-vdW-DF2 was 4.0 decades off, too high in 8, and misses). About half of those references are our estimates from the dose that saturates a face, whereas the calculation is for its best site. The 12 chances that H₂ or CH₄ reacts at a collision with a metal were 1.6 decades off, too high in 12, which passes (rev-vdW-DF2 was 1.0 decades off, too high in 10, and passes). The 43 full layers' densities were 27% off, which misses. On metals the outcome was right for 42 of 43 molecules that react on heating, and 18 of 27 that leave whole, which misses. Another 5 of its slowest cases hadn't ended. No rate was checked for a precursor of Mo, Ru or Hf, on a native oxide, or for any precursor on a layer. The SiO₂ slab isn't in its lowest form. The values here count from the slab as it was prepared, unless they say otherwise.", "definitions": "Energies are electronic ones, in eV, with no zero-point term. A binding energy, a top and a reaction energy count from the surface and the molecule apart, and are negative where they lie lower. A reaction's top is its highest saddle, or what stands in for one, and its products may lie higher still. Its barrier is that top above the whole molecule's bound state, as it's given. No barrier was searched between that state and the gas or a path's start, so the desorption barrier is taken as the binding's size. A reaction's values are those of the site where its path was followed, and its product may lie lower at another. A table of the fastest reaction's rates takes each method's own fastest at each temperature. A star marks what is bound to the surface, and ·H a molecule or ligand that has taken up a hydrogen.", "rates": {"about": "Rates are by transition-state theory, from each named method's energies on r²SCAN+rVV10's structures, with a value for each temperature. The spread is the range of the methods' logarithms. rev-vdW-DF2 and optB88-vdW are close kin, so their agreement shows little. Gases are ideal, with their translation, rigid rotation, symmetry number and spin. Calculated vibrations are r²SCAN+rVV10's harmonic ones, of the whole molecule and of the surface's light atoms that it engages. A small imaginary one counts as real, and any under 50 cm⁻¹ is raised to that. Estimated vibrations come from a rule of ours, which turns a gas's rigid motions into soft vibrations and is fitted to calculated ones, so their prefactors are only typical ones. On 919 calculated states, most of them outside that fit, it misses the free energy's thermal part by 12% on average (about 13-fold in a rate at 280 °C), and by far more with bulky ligands, so it's shifted to match a like calculated state where there is one. Every site is taken to cover 0.2 nm², to match the calculated one, to ignore its neighbours and to trap each molecule that strikes it while it's empty. Desorption follows from that by detailed balance. “At once” marks a constant over kT/h, about 10¹³ s⁻¹, where this theory fails and no spread is given. A reaction's rate is how fast an unreacted site is converted for good, if that were its only reaction. A product can fall back until its by-product leaves, or until a further step uses it up, which is assumed to take a second. Only the time that a site spends unreacted is counted, so a rate can exceed that step's. The rate includes the wait for a molecule, so it can't exceed the collisions, and methods that all reach that limit may still differ on the barrier. Tunnelling, other conformers and a weakly bound molecule's free gliding are left out, so the spread isn't the whole error. These are single steps on an ideal face, and not rates of growth.", "celsius": [400, 500, 600], "pressures_Pa": {"precursor": 10}}, "surfaces": {"Cl-terminated SiGe": {"is": "Si₀.₅Ge₀.₅(100)-(2×1), with one Cl on each dimer atom", "note": "The alloy is one random arrangement, with each layer half Ge and every dimer Si–Ge, whereas Ge gathers at a real face.", "slab's_band_edges_from_the_vacuum_eV": {"r²SCAN+rVV10": {"highest_filled": -6.31, "lowest_empty": -4.83}, "HSE06-D3(BJ)": {"highest_filled": -6.61, "lowest_empty": -4.71}}}, "SiO₂": {"is": "amorphous SiO₂ with 4.1 OH per nm²", "note": "This is one patch of 1.5 nm² of one glass, whose sites differ from each other and from other patches'. It has strained small rings, and hollows about 5 Å deep.", "slab's_band_edges_from_the_vacuum_eV": {"r²SCAN+rVV10": {"highest_filled": -8.15, "lowest_empty": -1.93}, "HSE06-D3(BJ)": {"highest_filled": -9.09, "lowest_empty": -1.75}}}}, "precursor_on_the_clean_surfaces": {"Cl-terminated SiGe": {"cell": "1.22 nm², 80 atoms before the gas, 2×2 k-points and 510 eV", "doubts": ["Some of these results are doubtful; see the notes after them."], "whole_molecule": {"held_by": "no bond or hydrogen bond, going by distances", "shortest_distances_Å": {"its Si to the face's Cl": 3.65}, "binding_energy_eV": {"r²SCAN+rVV10": -0.23, "rev-vdW-DF2": -0.23, "optB88-vdW": -0.33, "HSE06-D3(BJ)": -0.31, "ωB97M-V": -0.28, "spread": "0.10 eV (43%)"}, "vibrations": "calculated", "desorption": {"log10_rate_constant_per_second": {"r²SCAN+rVV10": ["at once", "at once", "at once"], "rev-vdW-DF2": ["at once", "at once", "at once"], "optB88-vdW": [13.1, "at once", "at once"], "HSE06-D3(BJ)": ["at once", "at once", "at once"], "ωB97M-V": ["at once", "at once", "at once"]}}}, "fastest_reaction_by_r²SCAN+rVV10_at_500_C": {"equation": "Cl* + Si₂H₆ → H* + SiH₂(SiH₃)Cl", "sort": "a swap of its H for the face's Cl", "lengths_at_its_top_Å": {"Cl–Si, parting": 2.34, "Si–H, parting": 1.74, "Si–Cl, forming": 2.53, "H–Si, forming": 1.61}, "barrier_eV": {"r²SCAN+rVV10": 1.42, "rev-vdW-DF2": 1.33, "optB88-vdW": 1.35, "HSE06-D3(BJ)": 1.38, "ωB97M-V": 1.51, "spread": "0.18 eV (13%)"}, "top_eV": {"r²SCAN+rVV10": 1.19, "rev-vdW-DF2": 1.1, "optB88-vdW": 1.02, "HSE06-D3(BJ)": 1.07, "ωB97M-V": 1.23, "spread": "0.21 eV (18%)"}, "vibrations": "calculated", "log10_prefactor_per_second_at_500_C": 11.1, "notes_on_the_results": {"doubts": ["A path with a saddle 0.19 eV lower was passed over, for its poorer product or its other stages."]}}, "log10_rate_of_the_fastest_reaction_per_site_per_second": {"r²SCAN+rVV10": [-8.8, -7.5, -6.5], "rev-vdW-DF2": [-8.1, -7.0, -6.0], "optB88-vdW": [-7.5, -6.4, -5.6], "HSE06-D3(BJ)": [-7.9, -6.8, -5.9], "ωB97M-V": [-9.1, -7.8, -6.8], "spread": [1.6, 1.4, 1.2]}, "other_reactions": [{"equation": "Cl* + Si₂H₆ → SiH₃* + SiH₃Cl", "r²SCAN+rVV10": {"top_eV": 1.52}}, {"equation": "Si₂H₆ → SiH₂(SiH₃)* + H*, opening one of the face's Si–Ge bonds", "doubts": ["Some of these results are doubtful; see the notes after them."], "r²SCAN+rVV10": {"top_eV": 1.67, "reaction_energy_eV": 0.24}, "notes_on_the_results": {"doubts": ["At 500 °C its product mostly falls back.", "A path with a saddle 0.15 eV lower was passed over, for its poorer product or its other stages.", "Its reaction energy is that of a lower form of the product, to which no way was calculated."]}}], "notes_on_the_results": {"doubts": ["The search for poses also met a reacted state (Si₂H₆ → SiH₃* + SiH₃(Cl)*, with what it took from the face in brackets) at about -0.8 eV in r²SCAN+rVV10, below the bound molecule and every product on the surface that is given. No path to it is given, so the molecule may be held more firmly than these values and rates suggest."]}}, "SiO₂": {"cell": "1.45 nm², 101 atoms before the gas, 1×1 k-points and 540 eV", "whole_molecule": {"held_by": "1 dihydrogen bond between its H and the face's H", "shortest_distances_Å": {"its H to the face's H": 1.79}, "binding_energy_eV": {"r²SCAN+rVV10": -0.51, "rev-vdW-DF2": -0.51, "optB88-vdW": -0.71, "HSE06-D3(BJ)": -0.66, "ωB97M-V": -0.56, "spread": "0.20 eV (39%)"}, "vibrations": "calculated", "desorption": {"log10_prefactor_per_second_at_500_C": 14.9, "log10_rate_constant_per_second": {"r²SCAN+rVV10": [12.4, 12.7, 13.0], "rev-vdW-DF2": [12.3, 12.7, 12.9], "optB88-vdW": [10.9, 11.4, 11.8], "HSE06-D3(BJ)": [11.2, 11.7, 12.1], "ωB97M-V": [12.0, 12.4, 12.7], "spread": [1.5, 1.3, 1.2]}}}, "fastest_reaction_by_r²SCAN+rVV10_at_500_C": {"equation": "O–H* + Si₂H₆ → O–SiH₂(SiH₃)* + H₂", "sort": "exchange of its H with the face's O–H", "lengths_at_its_top_Å": {"O–H, parting": 1.17, "Si–H, parting": 1.73, "H–H, forming": 1.04, "Si–O, forming": 1.82}, "barrier_eV": {"r²SCAN+rVV10": 1.56, "rev-vdW-DF2": 1.55, "optB88-vdW": 1.6, "HSE06-D3(BJ)": 1.67, "ωB97M-V": 1.83, "spread": "0.28 eV (18%)"}, "top_eV": {"r²SCAN+rVV10": 1.05, "rev-vdW-DF2": 1.04, "optB88-vdW": 0.9, "HSE06-D3(BJ)": 1.01, "ωB97M-V": 1.27, "spread": "0.37 eV (35%)"}, "vibrations": "calculated", "log10_prefactor_per_second_at_500_C": 10.6}, "log10_rate_of_the_fastest_reaction_per_site_per_second": {"r²SCAN+rVV10": [-7.7, -6.7, -5.9], "rev-vdW-DF2": [-7.6, -6.6, -5.9], "optB88-vdW": [-6.5, -5.7, -5.0], "HSE06-D3(BJ)": [-7.4, -6.4, -5.7], "ωB97M-V": [-9.3, -8.1, -7.2], "spread": [2.8, 2.4, 2.2]}, "other_reactions": [{"equation": "O–H* + Si₂H₆ → O–SiH₃* + SiH₄", "doubts": ["Some of these results are doubtful; see the notes after them."], "r²SCAN+rVV10": {"top_eV": 1.33}, "notes_on_the_results": {"doubts": ["Its saddle is DFT's version of a proposed path's top, and wasn't joined to the reactants and the product, so a higher one may lie on the way."]}}]}}, "comparison": {"about": "These are calculated steps on ideal slabs, and no forecast of whether or where a film grows, even where the methods agree. A rule that we built on such steps called 22 of 50 published cases of selective deposition rightly (44%), where always saying “no selectivity” gets 25. What follows comes from the same states as the rates above. The precursor's uptake is how often an empty site gains it for at least a second. Where the bound molecule stays that long, every collision is assumed to count, less any that a calculated saddle before that state turns back. Otherwise it's the collisions times the chance of its likeliest reaction that leaves its central atom there. It has a range where a product can fall back or carry that atom off, or where the whole molecule, if it ignored its neighbours, would fill most sites but leaves within a second, as the further step that uses that state up takes a second or no time. Where r²SCAN+rVV10 has a by-product leave within that second, its calculated exit is the further step, and gives no range.", "log10_of_the_precursor's_uptake_on_Cl-terminated SiGe_over_that_on_SiO₂": {"r²SCAN+rVV10": ["-3.6 to -1.1", "-3.0 to -0.8", "-2.5 to -0.6"], "rev-vdW-DF2": ["-2.8 to -0.5", "-2.3 to -0.3", "-1.9 to -0.2"], "optB88-vdW": ["-3.7 to -1.0", "-3.0 to -0.8", "-2.6 to -0.5"], "HSE06-D3(BJ)": ["-3.7 to -0.5", "-3.1 to -0.3", "-2.6 to -0.2"], "ωB97M-V": ["-4.3 to 0.2", "-5.3 to 0.3", "-6.1 to 0.4"], "spread": [1.5, 3.0, 4.2]}, "at_500_C": "By r²SCAN+rVV10, on Cl-terminated SiGe the precursor is taken up by reacting (Cl* + Si₂H₆ → SiH₃* + SiH₃Cl), at about 10^-10 s⁻¹, or at about 10^-8 s⁻¹ if the product of another path (Cl* + Si₂H₆ → H* + SiH₂(SiH₃)Cl), which can fall back or desorb, is used up at once. On Cl-terminated SiGe a reaction whose path wasn't found could be faster. On SiO₂ the precursor is taken up by reacting (O–H* + Si₂H₆ → O–SiH₂(SiH₃)* + H₂), at about 10^-7 s⁻¹. Its calculated uptake is left undecided between the two by all 5 methods. It's under 10^-4 s⁻¹ on both by all 5 methods."}, "run_times": {"about": "Measured hours of all the calculations that this pair draws on, most of which other records share. A card is a GPU.", "programs": ["dft", "dft", "PET-MAD-S 1.6.0", "simple-dftd3 1.7"], "r²SCAN+rVV10": {"core_hours": 285.82}, "rev-vdW-DF2": {"core_hours": 11.61}, "optB88-vdW": {"core_hours": 10.47}, "HSE06-D3(BJ)": {"core_hours": 63.42}, "ωB97M-V": {"core_hours": 182.03, "card_hours": 0.01}, "searches, and other runs": {"core_hours": 126.23, "card_hours": 0.22}}}